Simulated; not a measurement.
{"formula": "AcBeGaO4", "space_group": "I-4", "property": "spin–orbit splittings at the band edges", "method": {"name": "r²SCAN with spin–orbit coupling", "program": "dft", "known_error": "In our tests on 11 semiconductors with no atom heavier than tellurium, r²SCAN's split-off energies were typically 5% under the measured ones (in Carrier and Wei, arXiv:cond-mat/0403409), while its gaps are usually too narrow, and its spin splittings have had only one test against measurement (Sakano et al., arXiv:1205.3005)."}, "notes": ["The bands, and so the gap, were made self-consistent with spin–orbit coupling, with no atom moved.", "Coordinates of k are in the reciprocal axes of the conventional cell.", "The remaining notes are on the crystal's structure and ground state.", "The gap in r²SCAN is typically 20 to 30% too narrow, by our tests."], "structure": {"cell": {"a": 5.233, "c": 7.063}, "sites": [["Be", "2a", 0, 0, 0], ["Ga", "2c", 0, 0.5, 0.25], ["Ac", "2d", 0, 0.5, 0.75], ["O", "8g", 0.1385, 0.2414, 0.1068]], "relaxed_in": "r²SCAN", "starting_structure": "a calculated one from the Alexandria database"}, "values": {"r²SCAN_gap_without_the_coupling_eV": 4.32, "r²SCAN_gap_with_the_coupling_eV": 4.23, "valence_top_at": "near k = (0.14, 0.11, 0.08)", "conduction_bottom_at": "Γ", "valence_spin_splitting_meV": 100, "conduction_spin_splitting_meV": 0, "conduction_spin_splitting_coefficient_α_eV_Å": "under 0.05"}, "ground_state": {"method": "r²SCAN", "program": "dft", "energy_above_hull_meV_per_atom": 78, "magnetic_order": "none"}, "notes_on_the_results": {"notes": ["Without the coupling, neither edge is a threefold level that lies clear of the other bands, so no split-off energy is given.", "Spins at the valence edge: the band's two branches lie 102 meV apart. The edge is a valley away from the k-points at which time reversal makes them meet, so it has no linear coefficient.", "Spins at the conduction edge: the band's two branches lie within 1 meV of each other. Near Γ they have no splitting that is linear in k, or one with a coefficient under 0.05 eV Å."]}, "run_times": {"this_property": ["r²SCAN+SOC single point with band energies (7 atoms, 108 k-points, with a search for the band edges over many further k-points): 29 s on 16 vCPUs (Intel Xeon)."]}}